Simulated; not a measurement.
{"formula": "GeV3O9", "space_group": "Cc", "property": "barrier to an ion's migration", "of": {"ion": "O", "charge": -2, "mechanism": "vacancy", "path": "the easiest"}, "method": {"name": "a search for hops in the learned potential PET-OMat, which gave no path to be calculated in r²SCAN+U (U = 1 eV on V)", "program": "UPET 0.3.1 and ASE 3.30", "known_error": "For doubly charged ions in magnets we have compared only two barriers with measurements, and r²SCAN+U was within the measured range for Co in CoO, and 0.4 eV above it for Ni in NiO, where half of that came from a saddle that ended in a higher electronic state."}, "notes": ["Within one search, any second potential only recalculates the energies, with no atom moved, and its figures aren't given here.", "The remaining notes are on the crystal's structure and ground state.", "r²SCAN+U can choose the wrong magnetic order, or give one to a crystal that really has none.", "A U can give moments to a compound with one d electron that really has none, as it does the metal SrVO₃, and VO₂, whose ions really pair."], "caution": "Some of these results are doubtful; see the notes after them.", "structure": {"cell": {"a": 13.851, "b": 6.866, "c": 9.884, "beta": 126.35}, "sites": [["Ge", "4a", 0, 0.2456, 0], ["V", "4a", 0.1199, 0.4023, 0.8116], ["V", "4a", 0.2525, 0.0196, 0.7529], ["V", "4a", 0.3738, 0.3994, 0.6811], ["O", "4a", 0.0108, 0.3586, 0.8379], ["O", "4a", 0.0848, 0.4554, 0.1475], ["O", "4a", 0.144, 0.1157, 0.0877], ["O", "4a", 0.188, 0.1707, 0.8139], ["O", "4a", 0.2508, 0.499, 0.504], ["O", "4a", 0.3257, 0.1645, 0.6955], ["O", "4a", 0.3542, 0.1287, 0.4131], ["O", "4a", 0.4156, 0.4678, 0.3511], ["O", "4a", 0.4866, 0.3719, 0.661]], "relaxed_in": "r²SCAN+U (U = 1 eV on V)", "starting_structure": "a calculated one from the Alexandria database"}, "values": {"barrier_eV": null}, "ground_state": {"method": "r²SCAN+U", "program": "dft", "energy_above_hull_meV_per_atom": 56, "magnetic_order": "ferromagnetic", "kind_of_order_is_decided_in_this_method": false}, "notes_on_the_results": {"notes": ["No barrier is given, since the perfect crystal is unstable in the learned potential PET-OMat: relaxed from small random shifts, its atoms end up to 0.7 Å from their sites, and its energy falls by 2 meV per atom, which is too far for the search to follow hops between those sites. That rests on structures that the potential relaxed and DFT didn't.", "The remaining notes are on the crystal's structure and ground state.", "The magnetic order is undecided, since the lowest states are too close to rank with confidence."]}, "run_times": {"this_property": ["The learned potential PET-OMat, relaxations and nudged elastic bands for a vacancy's hops, unfinished (77 atoms): 42 s on 16 vCPUs (AMD EPYC)."]}}